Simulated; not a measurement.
{"formula": "ErPdSb", "space_group": "F-43m", "property": "relaxed structure and ground state", "method": {"name": "rev-vdW-DF2", "program": "VASP 6.6.1", "in_general": "The crystal is relaxed with density functional theory in VASP, a plane-wave PAW code, using rev-vdW-DF2, a nonlocal van der Waals functional, with spin. DFT starts from a learned potential's guess (PET-MAD or PET-OMat) where that lies near the starting structure, and from the starting structure too where the guess goes far. A few collinear magnetic orders are tried wherever a moment survives, and the relaxation keeps the starting symmetry unless such an order lowers it. All this is at 0 K, for perfectly ordered crystals, without zero-point energy, spin–orbit coupling or a Hubbard U. VASP gives the energies, forces and stresses, and our own optimiser moves the atoms and the cell, with the stress corrected for the finite cutoff.", "caveats": ["Holding 4f in the core can leave false steps in formation energy against La and Lu, which keep it in the valence. We haven't measured them in rev-vdW-DF2. A frozen 4f shell overstates the lanthanides' contraction. In our r²SCAN tests against measured cells, insulators' volumes were typically 2% too large with Pr or Nd and 1 to 2% too small with Dy to Tm, against 0.5% too large with Y, La or Lu.", "Our PAW files hold the 4f electrons of Er in the core, as those of a trivalent ion, so its 4f moments and levels are left out unless a method treats that shell by name."]}, "notes": ["Er is calculated as trivalent, with its 4f electrons held in the core, so their moment and levels are left out.", "Holding 4f in the core can leave false steps in formation energy against La and Lu, which keep it in the valence. We haven't measured them in rev-vdW-DF2. A frozen 4f shell overstates the lanthanides' contraction. In our r²SCAN tests against measured cells, insulators' volumes were typically 2% too large with Pr or Nd and 1 to 2% too small with Dy to Tm, against 0.5% too large with Y, La or Lu."], "structure": {"cell": {"a": 6.518}, "sites": [["Er", "4a", 0, 0, 0], ["Pd", "4c", 0.25, 0.25, 0.25], ["Sb", "4b", 0.5, 0.5, 0.5]], "relaxed_in": "rev-vdW-DF2", "starting_structure": "a calculated one from the Materials Project", "before_relaxation": {"space_group": "F-43m", "cell": {"a": 6.524}, "sites": [["Er", "4a", 0, 0, 0], ["Pd", "4c", 0.25, 0.25, 0.25], ["Sb", "4b", 0.5, 0.5, 0.5]]}}, "values": {"volume_Å3_per_atom": 23.08, "density_g_per_cm3": 9.49, "formation_energy_eV_per_atom": -1.11, "band_gap_eV": 0.19, "least_direct_gap_eV": 0.8, "magnetic_order_without_4f_moments": "none"}, "notes_on_the_results": {"notes": ["Relaxed ErPdSb: space group F-43m, 3 atoms in the primitive cell, 23.08 Å³ per atom, 9.49 g/cm³", "Neighbours: Er has 4 Pd at 2.82 Å and 6 Sb at 3.26 Å. Pd has 4 Sb at 2.82 Å and 4 Er at 2.82 Å. Sb has 4 Pd at 2.82 Å and 6 Er at 3.26 Å.", "Formation energy: −1.110 eV per atom, from hcp Er (space group P6_3/mmc), fcc Pd (space group Fm-3m, ferromagnetic in rev-vdW-DF2, unlike the real metal) and rhombohedral Sb (space group R-3m).", "Magnetism: no moments survive from a start with parallel spins. Er's 4f moment is left out, since its 4f electrons are held in the core.", "Band gap (rev-vdW-DF2): 0.19 eV, indirect, from Γ to X. The least direct gap is 0.80 eV, at Γ."]}, "run_times": {"this_calculation": ["VASP, rev-vdW-DF2 single point, 3 runs (3 atoms): from 13 s (7×7×7 k-mesh) to 18 s (8×8×8 k-mesh) on 16 vCPUs (AMD EPYC), summing to 45 s.", "The learned potential PET-OMat, finite-difference Hessian to precondition DFT's relaxation (3 atoms): 13 s on 4 vCPUs (AMD EPYC).", "VASP, rev-vdW-DF2 relaxation (3 atoms, 5×5×5 k-mesh, 2 steps): 42 s on 16 vCPUs (AMD EPYC).", "VASP, rev-vdW-DF2 single point with band energies (3 atoms, 7×7×7 k-mesh, bands at 79 k-points): 25 s on 16 vCPUs (AMD EPYC).", "Together these used 31 vCPU-minutes."]}}